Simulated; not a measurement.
{"formula": "KO3", "space_group": "I4/mcm", "property": "Bader charges", "method": {"name": "r²SCAN, with Bader's analysis of the density", "program": "our DFT code", "known_error": "In our tests on over 100 crystals, our DFT code's and VASP's mean charges of an element differed by 0.01 e in the median, and by about 0.3 e at most, in perchlorates, where our DFT code's match a calculation with all the electrons."}, "notes": ["Sites are numbered by element in the order of the structure's list, and are given only where an element's atoms differ by 0.05 e or more.", "A Bader charge is not an oxidation state: in a salt it's usually smaller, and in an alloy it also counts how the atoms share the space.", "Our own script averages the atoms' charges, and gives any maximum of the density on a bond between two like atoms of a non-metal or metalloid to those atoms.", "The remaining notes are on the crystal's structure and ground state.", "Where the moments lie on non-metals, the gap in r²SCAN can be far narrower than a hybrid functional's.", "r²SCAN can choose the wrong magnetic order, or give one to a crystal that really has none."], "values": {"mean_charges_e": {"K": 0.88, "O": -0.29}, "charges_of_unlike_sites_e": {"O1": 0.04, "O2": -0.46}, "mean_basin_volumes_Å3": {"K": 19.9, "O": 15.2}}, "structure": {"cell": {"a": 8.614, "c": 7.066}, "sites": [["K", "4a", 0, 0, 0.25], ["K", "4b", 0, 0.5, 0.25], ["O", "8h", 0.22, 0.72, 0], ["O", "16k", 0.0665, 0.7507, 0]], "relaxed_in": "r²SCAN", "starting_structure": "a measured one from the Crystallography Open Database"}, "ground_state": {"method": "r²SCAN", "program": "our DFT code", "energy_above_hull_meV_per_atom": 45, "magnetic_order": "antiferromagnetic"}, "run_times": {"this_property": ["Our DFT code, r²SCAN single point with Bader charges (16 atoms, 144 k-points, spin-polarised): 21 s on 16 vCPUs (AMD EPYC)."]}}